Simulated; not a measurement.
{"formula": "La3YAl8", "space_group": "P3m1", "property": "surface energy and work function", "of": {"face": "(0 0 0 1)", "terminations": ["half a plane of Al, with La at 0.57 Å beneath it as cut", "half a plane of Al, with La at 0.70 Å and 3 Al at 2.42 Å beneath it as cut"]}, "method": {"name": "r²SCAN on a slab", "program": "dft", "known_error": "In our r²SCAN tests, work functions were 0.2 eV too low on average and up to 0.7 (37 faces of 16 crystals), and five elements' mean surface energies within 21% of measurement; compounds' are untested."}, "notes": ["The surface stress is rough: in our test on one face of a metal, it went from 0.8 to 1.9 N/m with the mesh and the thickness.", "The cut leaves half of one plane on each side, and a face that ends in a whole plane can have very different values.", "The cut breaks 32.1 La–Al (3.34 to 3.46 Å), 10.7 Al–Al (2.90 to 2.95 Å) and 10.7 La–La (3.52 Å) bonds per nm², for the two new faces together.", "The slab's two sides differ, so its energy and stress are their means, and any pair of numbers is in the order of the terminations.", "The slab is bare and stoichiometric. A learned potential (PET-OMat) chose its cut and starting positions, from which r²SCAN relaxed it, with its middle held. A reconstruction may have been missed, and no other thickness was tried."], "structure": {"cell": {"a": 5.692, "c": 9.388}, "sites": [["La", "1a", 0, 0, 0], ["La", "1a", 0, 0, 0.3583], ["La", "1b", "1/3", "2/3", 0.4937], ["Y", "1b", "1/3", "2/3", 0.8612], ["Al", "1c", "2/3", "1/3", 0.4328], ["Al", "1c", "2/3", "1/3", 0.9282], ["Al", "3d", 0.4962, 0.5038, 0.1748], ["Al", "3d", 0.8368, 0.1632, 0.6844]], "relaxed_in": "r²SCAN", "starting_structure": "a calculated one from the Alexandria database", "slab": {"atoms": 48, "thickness_A": 18.8, "surface_cell": {"a": 5.69, "b": 9.86, "gamma": 90.0}}}, "values": {"mean_surface_energy_J_per_m2": 1.04, "work_function_eV": [2.42, 2.45], "mean_tensile_surface_stress_averaged_over_directions_N_per_m": 1.6, "outer_atoms_move_out_from_slab_middle_A": [{"Al": -0.32}, {"Al": -0.39}]}, "ground_state": {"method": "r²SCAN", "program": "dft", "energy_above_hull_meV_per_atom": 31, "magnetic_order": "none"}, "notes_on_the_results": {"notes": ["Another cut of this face gives 1.03 J/m², as the mean of its two sides."]}, "run_times": {"this_property": ["The learned potential PET-OMat, first guess at the structure, which DFT may not use (12 atoms): 8 s on 4 vCPUs (Intel Xeon).", "The learned potential PET-OMat, screening and relaxations of candidate slabs, 3 runs (at most 112 atoms): from 69 s (1 face) to 4.3 min (12 faces) on 16 vCPUs (AMD EPYC), summing to 7.2 min.", "r²SCAN relaxation in a fixed cell, 5 runs (cell with vacuum): from 18 s (24 atoms, 49 k-points, 6 steps) to 5.0 min (72 atoms, 16 k-points, 5 steps) on 16 vCPUs, summing to 10 min.", "r²SCAN single point, 10 runs: from 12 s (24 atoms, 100 k-points, cell with vacuum) to 88 s (72 atoms, 25 k-points, cell with vacuum) on 16 vCPUs, summing to 7.2 min.", "Together these used 6.6 vCPU-hours.", "These runs were for 5 cuts of its faces together."]}}